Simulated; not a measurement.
{"formula": "RhPd2Pt2", "space_group": "C2/m", "property": "magnetocrystalline anisotropy and orbital moments", "method": {"name": "r²SCAN with spin–orbit coupling, in the projected form, by second variation, summed by tetrahedra, without the spins' canting", "program": "dft", "known_error": "On 20 ferromagnetic metals in our tests, given their measured structures and orders, it had the measured easy direction for 16 and the anisotropy constant within a factor of two for 10, but another order can reverse its sign. r²SCAN has no unique form for spins that can tilt. On 60 random magnets with small cells, in the DFT code but with smearing, older PAW data and coarser k-meshes, the spin–orbit part in its multicollinear form, which we trust less, differed from the projected form's by a median of 21%, and had the other sign for 6."}, "notes": ["The anisotropy field is 2K/M, the magnetic hardness is √(K/μ₀M²), and the bound on the energy product is for a coercivity as large as that field.", "With so heavy an element, second variation can be a third off a self-consistent result.", "The anisotropy is for 0 K, and includes the dipolar energy. We haven't tested the orbital moments against measurements.", "The remaining notes are on the crystal's structure and ground state.", "The magnetic orders were compared without spin–orbit coupling, which is strong on Rh, and can change which is lowest.", "r²SCAN can give a metal moments that are too large, or that the real one lacks, and can choose the wrong order."], "structure": {"cell": {"a": 8.748, "b": 3.9, "c": 6.182, "beta": 135.04}, "sites": [["Rh", "2a", 0, 0, 0], ["Pd", "4i", 0.3988, 0, 0.5989], ["Pt", "4i", 0.2021, 0, 0.8038]], "relaxed_in": "r²SCAN", "starting_structure": "a calculated one from the Alexandria database"}, "values": {"anisotropy_constant_MJ_per_m3": 3.15, "anisotropy_energy_meV_per_magnetic_atom": 1.5, "easy_axis": "[2 0 −3]", "hard_axis": "b", "direction_is_clear_of_the_k_point_error": true, "anisotropy_field_T": 18, "magnetic_hardness_parameter": 4.55, "bound_on_the_energy_product_kJ_per_m3": 38, "spin_magnetisation_T": 0.44, "orbital_moments_μB": {"spins along [2 0 −3]": {"Rh": 0.064, "Pd": 0.01, "Pt": 0.132}, "spins along [0.71 0 1]": {"Rh": 0.071, "Pd": 0.02, "Pt": 0.112}}}, "ground_state": {"method": "r²SCAN", "program": "dft", "energy_above_hull_meV_per_atom": 28, "magnetic_order": "ferromagnetic"}, "notes_on_the_results": {"notes": ["Spin–orbit coupling is added to the collinear state by second variation. In r²SCAN the spin moments within atomic spheres are Rh 1.18, Pd 0.39, Pt 0.47 μB. The magnetic atoms are taken to be those of Rh.", "The easiest direction is [2 0 −3]. Spins along [0.71 0 1] cost 1.46 meV per magnetic atom more, and along b, the hardest, 1.97. The barrier between the first two is K = 3.15 MJ/m³, to within about 0.21 from the k-points and how they are summed.", "In meV per magnetic atom, the energy along [0.71 0 1] less that along [2 0 −3] is made of +1.66 from spin–orbit coupling in second variation with smearing, −0.19 from removing the smearing and +0.00 from the dipolar fields between the atoms (without a sample's shape). Half the change in each element's spin–orbit energy is Rh −1.31, Pd −0.24, Pt +3.51. That splits what two elements cause together equally between them, and would add up to the first part if second order were exact.", "Orbital moments are means over a site's atoms, projected on orthogonalised (Löwdin) atomic orbitals, in second variation, and positive where parallel to the atom's spin.", "The dipolar part is summed over the spin density of the run without spin–orbit coupling. It leaves out each atom's field on itself, taking an atom to be all the points that lie nearest to it.", "In its projected form, r²SCAN sees the spin density only along the direction that is being tested, so a tilt of the spins away from that direction has no exchange field. Symmetry lets the spins cant when they lie along some of these directions. The projected form leaves out the energy of that canting, which can exceed the whole anisotropy, and reverse its sign.", "The finest k-mesh has 16,200 points. The directions' energies are summed on it by tetrahedra, which have no smearing but converge more slowly with the k-mesh. The density, the spin and orbital moments and the elements' shares have a Gaussian smearing of 0.1 eV. The PAW data and the cutoff, of 627 eV, are the defaults of the DFT code."]}, "run_times": {"this_property": ["r²SCAN single point (5 atoms, 600 k-points, spin-polarised): 76 s on 4 vCPUs (Intel Xeon).", "NumPy and SciPy, dipolar sum over the spin density: 6 s on 4 vCPUs (Intel Xeon).", "r²SCAN single point with force-theorem magnetic anisotropy, continued from the converged state, 2 runs (5 atoms, 600 k-points, spin-polarised): 10 min (4,800-point k-mesh for the non-self-consistent bands) and 26 min (16,200-point k-mesh for the non-self-consistent bands) on 4 vCPUs (Intel Xeon).", "Together these used 2.5 vCPU-hours."]}}